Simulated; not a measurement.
{"formula": "Ag10Si3S11", "space_group": "P-1", "property": "electric field gradients and quadrupole couplings", "method": {"name": "r²SCAN", "program": "dft", "known_error": "In our tests on 74 crystals, 83 quadrupole couplings of various elements lay typically 10% from the measured ones, and within 25% four times in five, though small ones can be far off."}, "notes": ["The gradients are for atoms at rest. Vzz is the tensor's principal value of largest size. A coupling is the size of eQVzz/h, for the isotope's tabulated quadrupole moment Q (Stone, IAEA, INDC(NDS)-0833, 2021). A site's number counts its element's sites in the structure's order.", "The remaining notes are on the crystal's structure and ground state.", "r²SCAN puts Cu's and Ag's filled d levels too high, so such a compound's gap is typically 0.6 to 1.1 eV too narrow, and can close."], "caution": "Some of these results are doubtful; see the notes after them.", "structure": {"cell": {"a": 6.433, "b": 12.389, "c": 13.569, "alpha": 68.7, "beta": 80.06, "gamma": 79.15}, "sites": [["Ag", "2i", 0.0087, 0.2668, 0.3129], ["Ag", "2i", 0.0588, 0.687, 0.4706], ["Ag", "2i", 0.1143, 0.9625, 0.6534], ["Ag", "2i", 0.2051, 0.5852, 0.0357], ["Ag", "2i", 0.2349, 0.4007, 0.8316], ["Ag", "2i", 0.2864, 0.8375, 0.1225], ["Ag", "2i", 0.2851, 0.3615, 0.6297], ["Ag", "2i", 0.3278, 0.0234, 0.9009], ["Ag", "2i", 0.3916, 0.9674, 0.2989], ["Ag", "2i", 0.3367, 0.7308, 0.8108], ["Si", "2i", 0.1938, 0.1793, 0.0639], ["Si", "2i", 0.3024, 0.5137, 0.3021], ["Si", "2i", 0.4845, 0.2094, 0.4604], ["S", "2i", 0.0168, 0.5258, 0.6647], ["S", "2i", 0.0312, 0.3285, 0.1049], ["S", "2i", 0.1053, 0.0175, 0.1782], ["S", "2i", 0.1111, 0.2021, 0.911], ["S", "2i", 0.1945, 0.8639, 0.5141], ["S", "2i", 0.285, 0.1564, 0.609], ["S", "2i", 0.3232, 0.6796, 0.3084], ["S", "2i", 0.3954, 0.1718, 0.3365], ["S", "2i", 0.4704, 0.4962, 0.1577], ["S", "2i", 0.4705, 0.8186, 0.9456], ["S", "2i", 0.4819, 0.3963, 0.4295]], "relaxed_in": "r²SCAN", "starting_structure": "a calculated one from the Materials Project"}, "values": {"sites": {"Ag1": {"Vzz_1e21_V_per_m2": 3.12, "asymmetry": 0.83}, "Ag2": {"Vzz_1e21_V_per_m2": -5.49, "asymmetry": 0.68}, "Ag3": {"Vzz_1e21_V_per_m2": 10.2, "asymmetry": 0.74}, "Ag4": {"Vzz_1e21_V_per_m2": -17.8, "asymmetry": 0.28}, "Ag5": {"Vzz_1e21_V_per_m2": 13.2, "asymmetry": 0.77}, "Ag6": {"Vzz_1e21_V_per_m2": 7.81, "asymmetry": 0.53}, "Ag7": {"Vzz_1e21_V_per_m2": -5.11, "asymmetry": 0.69}, "Ag8": {"Vzz_1e21_V_per_m2": -17.9, "asymmetry": 0.08}, "Ag9": {"Vzz_1e21_V_per_m2": -10.4, "asymmetry": 0.46}, "Ag10": {"Vzz_1e21_V_per_m2": -9.83, "asymmetry": 0.3}, "Si1": {"Vzz_1e21_V_per_m2": 0.35, "asymmetry": 0.58}, "Si2": {"Vzz_1e21_V_per_m2": 1.65, "asymmetry": 0.13}, "Si3": {"Vzz_1e21_V_per_m2": 2.04, "asymmetry": 0.61}, "S1": {"Vzz_1e21_V_per_m2": 7.91, "asymmetry": 0.74, "Vzz_axis": "towards a neighbouring Si", "isotope": "33S", "quadrupole_coupling_size_MHz": 13.3, "highest_NQR_line_MHz": 7.21}, "S2": {"Vzz_1e21_V_per_m2": 7.69, "asymmetry": 0.47, "Vzz_axis": "at 14° to its shortest bond (to Si)", "isotope": "33S", "quadrupole_coupling_size_MHz": 12.9, "highest_NQR_line_MHz": 6.69}, "S3": {"Vzz_1e21_V_per_m2": 8.37, "asymmetry": 0.36, "Vzz_axis": "towards a neighbouring Si", "isotope": "33S", "quadrupole_coupling_size_MHz": 14.1, "highest_NQR_line_MHz": 7.18}, "S4": {"Vzz_1e21_V_per_m2": -7.25, "asymmetry": 0.92, "Vzz_axis": "at 87° to its shortest bond (to Si)", "isotope": "33S", "quadrupole_coupling_size_MHz": 12.2, "highest_NQR_line_MHz": 6.89}, "S5": {"Vzz_1e21_V_per_m2": 7.37, "asymmetry": 0.68, "Vzz_axis": "at 15° to its shortest bond (to Si)", "isotope": "33S", "quadrupole_coupling_size_MHz": 12.4, "highest_NQR_line_MHz": 6.65}, "S6": {"Vzz_1e21_V_per_m2": 6.92, "asymmetry": 0.82, "Vzz_axis": "towards a neighbouring Si", "isotope": "33S", "quadrupole_coupling_size_MHz": 11.6, "highest_NQR_line_MHz": 6.43}, "S7": {"Vzz_1e21_V_per_m2": 7.92, "asymmetry": 0.26, "Vzz_axis": "towards a neighbouring Si", "isotope": "33S", "quadrupole_coupling_size_MHz": 13.3, "highest_NQR_line_MHz": 6.72}, "S8": {"Vzz_1e21_V_per_m2": 9.01, "asymmetry": 0.6, "Vzz_axis": "towards a neighbouring Si", "isotope": "33S", "quadrupole_coupling_size_MHz": 15.1, "highest_NQR_line_MHz": 8.0}, "S9": {"Vzz_1e21_V_per_m2": 7.83, "asymmetry": 1.0, "isotope": "33S", "quadrupole_coupling_size_MHz": 13.1, "highest_NQR_line_MHz": 7.58}, "S10": {"Vzz_1e21_V_per_m2": 8.84, "asymmetry": 0.68, "Vzz_axis": "at 15° to its shortest bond (to Si)", "isotope": "33S", "quadrupole_coupling_size_MHz": 14.8, "highest_NQR_line_MHz": 7.97}, "S11": {"Vzz_1e21_V_per_m2": -11.0, "asymmetry": 0.92, "Vzz_axis": "at 86° to its shortest bond (to Si)", "isotope": "33S", "quadrupole_coupling_size_MHz": 18.5, "highest_NQR_line_MHz": 10.5}}}, "ground_state": {"method": "r²SCAN", "program": "dft", "energy_above_hull_meV_per_atom": 0, "magnetic_order": "none"}, "notes_on_the_results": {"notes": ["By Löwdin's projections, S10's p orbital along the axis of Vzz holds 1.38 electrons, and the two across it 1.71 each on average; S11's p orbital along the axis of Vzz holds 1.79 electrons, and the two across it 1.44 each on average; S8's p orbital along the axis of Vzz holds 1.39 electrons, and the two across it 1.72 each on average. These counts move charge from anions to cations, so they compare only between sites with like neighbours, and to about 0.03 electron. In our tests such counts followed large changes of a gradient, but not always those of about 10%.", "Where the asymmetry is near 1, Vzz's sign and axis say little.", "The remaining notes are on the crystal's structure and ground state.", "The crystal's relaxation moved far from the starting structure."]}, "run_times": {"this_property": ["r²SCAN single point with electric field gradients (48 atoms, 48 k-points): 31 s on 16 vCPUs (AMD EPYC).", "r²SCAN single point (48 atoms, 48 k-points): 2.2 min on 16 vCPUs (Intel Xeon).", "Together these used 44 vCPU-minutes."]}}